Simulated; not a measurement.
{"formula": "LiPrO2", "space_group": "P2_1/c", "property": "point defect", "of": {"defect": "Mg on Pr's site"}, "method": {"name": "HSE06 supercell at one k-point, with the atoms held where r²SCAN left them after a search in PBEsol, and corrected for its size", "program": "VASP 6.6.1, with our DFT code for the band gap and the permittivities, and pydefect 0.10.1 for the correction", "known_error": "Only two deep acceptors' levels were checked, which were 0.06 and 0.13 eV deeper than measured; it binds localised holes less deeply than our study in r²SCAN, by up to 2 eV in the widest gaps."}, "notes": ["Charges from +1 to −1 were calculated, in a supercell of 64 atoms whose images lie 9.5 Å apart. There, at one mean-value k-point, away from Γ, VASP relaxed eleven defect structures with PBEsol, and then, with r²SCAN, the best at each charge that the defect held. A relaxation stops, often at its first step in the second functional, once it is predicted to gain under 4 meV more in the first or 8 meV in the second, and that gain is counted. One that runs out of steps may have up to 50 meV left. The size correction (after Kumagai and Oba) uses a static permittivity of 15.1 to 19.5 by axis.", "A real Pr ion may take a hole itself, and turn tetravalent, so a state or level that has holes on other atoms may not be real.", "This Mg has no valence electron left to give once the defect's charge is −1, so at +1 the further holes are on the host's atoms. Only the nearest neighbours are listed, so longer bonds may be left out.", "The remaining notes are on the crystal's structure and ground state.", "Pr is calculated as trivalent, with its 4f electrons held in the core, so their moment and levels are left out. Its PAW file is pslibrary's, regenerated with an added f projector that was set by agreement with VASP.", "Pr's filled 4f level can really lie above the anions' bands, and narrow the gap greatly.", "The gap in r²SCAN is usually too narrow, unless a real 4f level lies inside it."], "caution": "Some of these results are doubtful; see the notes after them.", "structure": {"cell": {"a": 5.813, "b": 6.146, "c": 5.827, "beta": 102.26}, "sites": [["Li", "4e", 0.1638, 0.1418, 0.1888], ["Pr", "4e", 0.2989, 0.57, 0.1984], ["O", "4e", 0.0733, 0.6305, 0.7961], ["O", "4e", 0.4084, 0.2386, 0.9838]], "relaxed_in": "r²SCAN", "starting_structure": "a calculated one from the Materials Project"}, "values": {"host_band_gap_eV": 4.96, "stable_charges": [1, -1], "transition_levels": [{"charges": "+1/-1", "above_valence_band_eV": 0.73, "below_conduction_band_eV": 4.23}]}, "ground_state": {"method": "r²SCAN", "program": "our DFT code", "energy_above_hull_meV_per_atom": 0, "magnetic_order_without_4f_moments": "none"}, "notes_on_the_results": {"notes": ["VASP then ran HSE06 on three of the defect's structures and on the perfect cell, with the atoms held. Those are the states that were stable in r²SCAN or might become so, and the hybrid hasn't tested any other charge. The valence-band top is the perfect cell's highest level, moved by r²SCAN's step from its k-point to the true top, and the gap of 5.0 eV is HSE06's by our DFT code. The 4f electrons of Pr are held in the core, so any band edge, level or trapping that they would bring is left out.", "As the Fermi level rises through the gap, the defect's charge goes from +1 to −1. (+1/−1) lies 0.73 eV above the valence-band top and 4.23 eV below the conduction-band bottom. It takes more than one electron at once (negative U), and there the charge 0 lies 0.19 eV higher.", "Counting from the valence-band top, the study from r²SCAN's energies, in the same gap, has (+1/0) unsettled at 0.48 eV; (0/−1) at 0.83 eV. That study's energy at a charge of 0 isn't plain r²SCAN's, whose self-interaction tends to spread a carrier. The trapped hole's energy is taken from its orbital, as calculated in the same structure without that carrier.", "At a charge of −1, it has 4 O at 2.04 to 2.14 Å, where Pr had 7 O at 2.40 to 2.54 Å and 1 Li at 2.74 Å (of which 1 Li is now 3.01 Å away and 3 O are now 2.87 to 3.18 Å away), and lies 0.6 Å off the site. At a charge of +1, it has 6 O at 2.00 to 2.57 Å and 1 Li at 2.69 Å, where Pr had 7 O at 2.40 to 2.54 Å and 1 Li at 2.74 Å (of which 1 O is now 3.10 Å away), and lies 0.6 Å off the site, and one O atom has moved 1.5 Å off its site, and two O have formed a bond of 1.53 Å.", "At a charge of +1, HSE06 leaves a force of 0.9 eV/Å, net of any in the perfect cell, on an atom, so that state might gain up to some tenths of an eV by relaxing. With self-interaction taken out, the study in r²SCAN traps a hole 0.83 eV from the valence-band top, at a charge of 0. Methods can differ by half an eV or more on such a carrier, even on one structure.", "HSE06 often makes so wide a gap too narrow, by a few tenths of an eV or, in the widest, by over 2 eV, so levels may lie further from one edge or both than is given, and one just inside the true gap may be missed.", "The remaining notes are on the crystal's structure and ground state.", "Learned potentials relaxed some other structures of this formula and put them higher, and DFT didn't calculate them, so one may still be lower."]}, "run_times": {"this_property": ["Our DFT code, r²SCAN single point (16 atoms, 48 k-points): 10 s on 4 vCPUs (AMD EPYC).", "Our DFT code, HSE06 single point with band energies (16 atoms, 30 k-points, bands at 3 k-points): 73 s on 16 vCPUs (AMD EPYC).", "Our DFT code, r²SCAN single point with band energies (16 atoms, 90 k-points, bands at 4 k-points): 12 s on 4 vCPUs (AMD EPYC).", "Our DFT code, r²SCAN DFPT Γ-point phonons, permittivity and Born charges with their ground state (16 atoms, 48 k-points, 4×4×4 k-mesh for the field's response in a reduced basis, 128-point k-mesh for the sum of the electric susceptibility): 4.5 min on 16 vCPUs (AMD EPYC).", "pydefect, finite-size charge corrections, 26 runs: 2 to 3 s each on 4 vCPUs (AMD EPYC), summing to 58 s.", "Its runs, timed or not, include those on the perfect crystal, and the semilocal search for the defect's structures."]}}